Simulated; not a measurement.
{"formula": "Sr3Si2As4", "space_group": "C2/c", "property": "point defect", "of": {"defect": "P on As's site", "site": ["As", "8f", 0.2467, 0.1968, 0.2816]}, "method": {"name": "r²SCAN+rVV10 supercell at one k-point, searched from several starting structures in PBEsol, corrected for its size, and set against HSE06's band edges", "program": "VASP 6.6.1, with our DFT code for the band edges and the permittivity, and pydefect 0.10.1 for the correction", "known_error": "This sort of defect wasn't checked systematically, but donors' levels deeper than 0.1 eV were 0.4 eV from measured ones on average, and anion vacancies' 0.6 eV; formation energies were 0.5 eV off for Schottky and Frenkel pairs, nearly all in halides, and a like calculation of neutral oxygen vacancies was 0.8 eV off."}, "notes": ["Charges from +2 to −2 were calculated, in a supercell of 54 atoms whose images lie 10.5 Å apart. There, at one mean-value k-point, away from Γ, VASP relaxed 15 defect structures with PBEsol, and then, with r²SCAN+rVV10, the best at each charge that the defect held. A relaxation stops, often at its first step in the second functional, once it is predicted to gain under 4 meV more in the first or 8 meV in the second, and that gain is counted. One that runs out of steps may have up to 50 meV left. The size correction (after Kumagai and Oba) uses a static permittivity of 13.2 to 15.1 by axis. Of two sites it is on the one that is lowest at a charge of 0, by 0.02 eV in PBEsol. Its other charges were started only there, and on another site its levels may differ.", "An electron that might trap itself beside it wasn't sought. Only the nearest neighbours are listed, so longer bonds may be left out.", "The remaining notes are on the crystal's structure and ground state.", "The gap in r²SCAN+rVV10 is typically 20 to 30% too narrow, by our tests."], "values": {"host_band_gap_eV": 1.49, "stable_charges": [0], "transition_levels": [], "formation_energy_with_fermi_level_at_valence_band_top_eV": {"0": 0.01}, "formation_energy_with_fermi_level_in_mid_gap_eV": 0.01, "growth_for_these_energies": {"favours_the_defect": "most", "chemical_potentials_from_elements_at_0_K_eV": {"P": -0.82, "As": -0.74}, "in_equilibrium_with": ["solid Sr₃Si₂P₄ (structure by analogy)"]}}, "structure": {"cell": {"a": 9.197, "b": 16.824, "c": 7.373, "beta": 122.49}, "sites": [["Sr", "4e", 0, 0.0582, 0.25], ["Sr", "4e", 0, 0.5655, 0.25], ["Sr", "4e", 0, 0.8136, 0.25], ["Si", "8f", 0.1514, 0.3209, 0.3441], ["As", "8f", 0.245, 0.4334, 0.2523], ["As", "8f", 0.2467, 0.1968, 0.2816]], "relaxed_in": "r²SCAN+rVV10", "starting_structure": "a measured one from the Crystallography Open Database"}, "ground_state": {"method": "r²SCAN+rVV10", "program": "our DFT code", "energy_above_hull_meV_per_atom": 0, "magnetic_order": "none"}, "notes_on_the_results": {"notes": ["Aligned by the mean electrostatic potential, HSE06's valence-band top lies 0.21 eV below r²SCAN+rVV10's, and its conduction-band bottom 0.12 eV above r²SCAN+rVV10's, whose gap is 1.16 eV with the supercell's settings. Unless it is said below, a deep level stays put while those edges move, so its depth changes by that edge's shift.", "The defect is neutral at every Fermi level, with no level in the gap.", "At a charge of 0, it has 2 Si at 2.31 Å, where As had 2 Si at 2.41 Å."]}, "run_times": {"this_property": ["Our DFT code, r²SCAN single point (18 atoms, 3×3×3 k-mesh): 10 s on 4 vCPUs (AMD EPYC).", "Our DFT code, r²SCAN single point (18 atoms, 90 k-points): 10 s on 16 vCPUs (AMD EPYC).", "Our DFT code, r²SCAN single point with band energies (18 atoms, 3×3×3 k-mesh, bands at 66 k-points): 15 s on 16 vCPUs (AMD EPYC).", "Our DFT code, r²SCAN single point with band energies, 2 runs (18 atoms): 11 s (3×3×3 k-mesh, bands at 5 k-points) and 20 s (40 k-points, bands at 4 k-points) on 4 vCPUs (AMD EPYC).", "Our DFT code, HSE06 single point with band energies (18 atoms, 36 k-points, bands at 5 k-points): 3.0 min on 32 vCPUs (AMD EPYC).", "Our DFT code, r²SCAN DFPT Γ-point phonons, permittivity and Born charges with their ground state (18 atoms, 48 k-points, further k-points of its own for the field's response): 3.0 min on 16 vCPUs (AMD EPYC).", "pydefect, finite-size charge corrections, 12 runs: 2 to 4 s each on 4 vCPUs (AMD EPYC), summing to 39 s.", "Its runs, timed or not, include those on the perfect crystal, and any on an element, but not those behind its hull of competing phases."]}}